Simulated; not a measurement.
{"formula": "Sr21In8Pb7", "space_group": "Fm-3m", "property": "electric field gradients and quadrupole couplings", "method": {"name": "r²SCAN", "program": "dft", "known_error": "In our tests on 74 crystals, none a known magnet or with a U, 83 quadrupole couplings lay typically 10% from the measured ones, but small ones can be far off, and in four salts with nearly degenerate d orbitals Fe's Mössbauer splittings were mostly 1.6 to 3 times too large."}, "notes": ["The gradients are for atoms at rest. Vzz is the tensor's principal value of largest size. A coupling is the size of eQVzz/h, for the isotope's tabulated quadrupole moment Q (Stone, IAEA, INDC(NDS)-0833, 2021). A site's number counts its element's sites in the structure's order.", "Spin–orbit coupling is left out, which can move the gradients at and beside In and Pb. In our tests it moved some heavy elements' by next to nothing, and Bi's in Bi₂Se₃ by over half.", "The gradients are those of the magnetic state, whose order, uneven filling of the orbitals or slight distortion can give a site a gradient or an asymmetry that the structure's symmetry forbids. Where it makes a site's atoms differ, the largest is given. An NQR line leaves out the hyperfine field of that order, which would split it."], "caution": "Some of these results are doubtful; see the notes after them.", "structure": {"cell": {"a": 17.562}, "sites": [["Sr", "4a", 0, 0, 0], ["Sr", "32f", 0.1282, 0.1282, 0.1282], ["Sr", "48i", 0.5, 0.1581, 0.1581], ["In", "32f", 0.3105, 0.3105, 0.3105], ["Pb", "4b", 0.5, 0.5, 0.5], ["Pb", "24e", 0.2124, 0, 0]], "relaxed_in": "r²SCAN", "starting_structure": "a calculated one from the Materials Project"}, "values": {"sites": {"Sr1": {"Vzz_1e21_V_per_m2": 0.0}, "Sr2": {"Vzz_1e21_V_per_m2": -1.83, "asymmetry": 0.0, "isotope": "87Sr", "quadrupole_coupling_size_MHz": 13.5, "highest_NQR_line_MHz": 2.25}, "Sr3": {"Vzz_1e21_V_per_m2": 6.33, "asymmetry": 0.13, "isotope": "87Sr", "quadrupole_coupling_size_MHz": 46.7, "highest_NQR_line_MHz": 7.76}, "In": {"Vzz_1e21_V_per_m2": -5.35, "asymmetry": 0.0, "Vzz_axis": "along ⟨111⟩", "isotope": "115In", "quadrupole_coupling_size_MHz": 99.8, "highest_NQR_line_MHz": 16.6}, "Pb1": {"Vzz_1e21_V_per_m2": 0.0}, "Pb2": {"Vzz_1e21_V_per_m2": null}}}, "ground_state": {"method": "r²SCAN", "program": "dft", "energy_above_hull_meV_per_atom": 6, "magnetic_order": "ferromagnetic"}, "notes_on_the_results": {"notes": ["In 10²¹ V/m², Vzz comes out as +2.65 (asymmetry 0.00) at Pb2. That isn't given as a value, since it changes much with the k-points.", "Among the atoms of In, Vzz lies along 4 different directions.", "By Löwdin's projections, In's p orbital along the axis of Vzz holds 0.79 electrons, and the two across it 0.80 each on average. These counts move charge from anions to cations, so they compare only between sites with like neighbours, and to about 0.03 electron. In our tests an imbalance of under 0.2 electron followed the gradient poorly.", "At Sr2 and Sr3, a coarser mesh of k-points may change the gradient by up to a quarter, or by 0.04 × 10²¹ V/m² where it is small.", "The remaining notes are on the crystal's structure and ground state.", "DFT often gives a metal weak moments that the real one lacks, so this one's may not be real.", "The ground state's Fermi level lies less than 0.1 eV below a gap of about 0.7 eV, with 2 holes between them for every 36 atoms.", "The moments vanish in a run with spin–orbit coupling, so the magnetic order that is given may exist only without it."]}, "run_times": {"this_property": ["r²SCAN single point with electric field gradients, 2 runs (36 atoms, spin-polarised): 1.7 min (4×4×4 k-mesh) and 2.4 min (5×5×5 k-mesh) on 16 vCPUs (Intel Xeon).", "r²SCAN single point (36 atoms, 4×4×4 k-mesh, spin-polarised): 62 s on 16 vCPUs (AMD EPYC).", "Together these used 82 vCPU-minutes."]}}